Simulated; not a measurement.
{"formula": "Rb2Cr2UO10", "space_group": "P-1", "property": "refractive index and optical absorption", "method": {"name": "r²SCAN by independent particles, moved to HSE06's gap, without excitons, local fields, phonons or spin–orbit coupling", "program": "dft", "known_error": "In our tests on 54 crystals with direct gaps over 1.2 eV, it missed the refractive index measured below the gap by 3% on average, while Abbe numbers were about a quarter too high, and absorption near the edge was often only half the measured."}, "notes": ["The onsets share the error of HSE06's gap.", "Coordinates of k are in the reciprocal axes of the conventional cell.", "The remaining notes are on the crystal's structure and ground state.", "Where empty 5f levels set the gap, that in r²SCAN can be far narrower than a hybrid functional's, and we haven't tested it against measurement.", "With spin–orbit coupling a gap in r²SCAN is usually too narrow, so it needn't be nearer the real one than the gap without."], "caution": "Some of these results are doubtful; see the notes after them.", "structure": {"cell": {"a": 7.835, "b": 10.507, "c": 13.804, "alpha": 100.48, "beta": 102.78, "gamma": 94.77}, "sites": [["Rb", "2i", 0.0406, 0.3012, 0.4365], ["Rb", "2i", 0.0694, 0.4704, 0.8264], ["Rb", "2i", 0.3282, 0.0432, 0.6391], ["Rb", "2i", 0.3914, 0.2653, 1.0212], ["Cr", "2i", 0.1386, 0.9082, 0.3437], ["Cr", "2i", 0.0853, 0.8205, 0.8345], ["Cr", "2i", 0.4159, 0.6629, 0.6703], ["Cr", "2i", 0.3773, 0.6065, 0.148], ["U", "2i", 0.1728, 0.8937, 0.0756], ["U", "2i", 0.3938, 0.6469, 0.4358], ["O", "2i", -0.0075, 0.7748, 0.0731], ["O", "2i", 0.0656, 0.2934, 0.2316], ["O", "2i", 0.0057, 0.9329, 0.9131], ["O", "2i", 0.035, 0.197, 0.6966], ["O", "2i", 0.0965, 0.0318, 0.4178], ["O", "2i", 0.1732, 0.5698, 0.4227], ["O", "2i", 0.2043, 0.9542, 0.246], ["O", "2i", 0.2447, 0.5888, 0.6911], ["O", "2i", 0.2176, 0.5148, 0.0647], ["O", "2i", 0.1817, 0.8868, 0.7619], ["O", "2i", 0.2231, 0.7636, 0.9221], ["O", "2i", 0.3045, 0.8427, 0.409], ["O", "2i", 0.3573, 0.7672, 0.5943], ["O", "2i", 0.3516, 0.0093, 0.0741], ["O", "2i", 0.3455, 0.6049, 0.2645], ["O", "2i", 0.3831, 0.7602, 0.1301], ["O", "2i", 0.3857, 0.2761, 0.55], ["O", "2i", 0.4411, 0.4462, 0.8655], ["O", "2i", 0.4451, 0.2698, 0.2274], ["O", "2i", 0.5054, 0.559, 0.5904]], "relaxed_in": "r²SCAN", "starting_structure": "a calculated one from the Materials Project"}, "values": {"refractive_index_at_long_wavelengths": 1.87, "electronic_permittivity": 3.51, "refractive_index_at_589_nm": 1.93, "refractive_index_at_589_nm_by_polarisation": {"at 32° from b": 1.88, "at 40° from a": 1.94, "along c": 1.97}, "birefringence_at_long_wavelengths": 0.085, "birefringence_at_589_nm": 0.095, "abbe_number": 20, "onset_of_direct_absorption_at_1_per_μm_eV": 4.06, "onset_above_band_gap_eV": 0.01, "onset_of_direct_absorption_at_10_per_μm_eV": 4.28, "direct_absorption_at_589_nm_per_μm": 0, "efficiency_of_an_ideal_solar_cell_0.5_μm_thick_by_direct_absorption_percent": 0.0}, "ground_state": {"method": "r²SCAN", "program": "dft", "energy_above_hull_meV_per_atom": 0, "magnetic_order": "none"}, "notes_on_the_results": {"notes": ["Every transition is moved up by 1.47 eV, which makes the least direct gap 4.06 eV, as in HSE06. That is also its band gap.", "The transition across r²SCAN's least direct gap, at the zone-boundary point k = (0, 0.5, −0.5), is weak: its Kane energy 2|p|²/m is 0.02 eV, as a mean over polarisations. That is summed over the 2 transitions within about 0.03 eV of the lowest. The first transition at that point whose mean Kane energy is 1 eV or more lies 1.73 eV higher.", "Some polarisation reaches 1 per μm at 4.06 eV, and at 4.28 eV all of them do, a spread of 0.22 eV. The first polarisation lies at 15° from b and the last at 27° from a, 81° apart.", "Up to 11 eV, the mean ε₂, smoothed by 0.1 eV, has peaks of 3.4 at 5.4 eV, 3.2 at 7.1 eV and 4.1 at 8.7 eV.", "With an empty 5f shell, the real absorption can begin far under HSE06's gap. UO₃'s begins about 1 eV under it (Wei et al., Chem. Sci. 16, 6744, 2025), and uranyl salts absorb from 2.5 eV (Skrodzki et al., Sci. Rep. 8, 11629, 2018), though our HSE06 gives UO₂F₂ a gap of 5.0 eV. If p, d or f levels of uranium form a band edge, spin–orbit coupling mixes them, which can brighten a weak or forbidden transition, though not one that parity forbids, and can shrink the spread between polarisations. r²SCAN misplaces the f levels of uranium, so the transitions from or to them are unreliable.", "Spin–orbit coupling, which is left out, narrows the band gap by 0.31 eV, and may move the onsets by as much.", "A uranyl group also absorbs light from about 2.5 eV (Skrodzki et al., 2018, Sci. Rep. 8, 11629), by an excitation within the group, which a band gap leaves out.", "The remaining notes are on the crystal's structure and ground state.", "The crystal's relaxation moved far from the starting structure.", "The ground state's band edges weren't searched for again with spin–orbit coupling, so its gap with that may be too wide."]}, "run_times": {"this_property": ["HSE06 single point with band energies (60 atoms, 6 k-points, bands at 6 k-points): 16 min on 32 vCPUs (Intel Xeon).", "r²SCAN single point with independent-particle optics (60 atoms, 16 k-points, 8-point k-mesh for the optics, 540 bands, k·p interpolation between the k-points): 86 s on 16 vCPUs (AMD EPYC).", "r²SCAN single point with independent-particle optics (60 atoms, 16 k-points, 1 k-point for the optics, 191 empty bands): 2.2 min on 16 vCPUs (Intel Xeon).", "Together these used 9.4 vCPU-hours."]}}